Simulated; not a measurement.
{"formula": "MgCu4Zn", "space_group": "F-43m", "property": "optical response and colour of a metal", "method": {"name": "r²SCAN", "program": "dft", "known_error": "In our tests on 21 metals, its reflectance near 633 nm missed the measured one by 4 percentage points in the median, but by 19 to 28 in copper, TiN and AuAl₂, and in an earlier test by 38 in VN."}, "notes": ["The spectrum is that of independent particles, without local fields or spin–orbit coupling. The free electrons' damping isn't calculated, but taken as 0.1 eV. The transitions between bands are smeared by 0.1 eV, and their lifetimes, which would smooth peaks and dips, are left out.", "A reflectance is a flat surface's at normal incidence, and the colour is that of its mirror reflection in daylight. They and ε are means over polarisations. The film is free-standing and has that mean ε, and the sunlight is AM1.5G. The sphere is far smaller than the wavelength, and a value for a range is a mean over photon energy.", "r²SCAN puts the filled d bands of Cu too high, so any transitions from them begin too low, in a true metal by some tenths of an eV.", "The lowest plasmon is taken as the first energy at which ε₁ rises through zero with an ε₂ under 2, or under 5 if that zero is sharp. The strongest peak of energy loss can lie far higher. Over 8 eV ε₁ often grazes zero, so the plasmon can be many eV wide, and another zero could have counted. Its energy hasn't been tested against measurement."], "values": {"unscreened_plasma_energy_of_free_electrons_eV": 7.29, "lowest_plasmon_eV": 11.3, "interband_onset_eV": null, "reflectance_percent": {"450 nm": 64, "550 nm": 68, "633 nm": 82, "650 nm": 83}, "permittivity_at_633_nm": {"ε1": -16, "ε2": 7.5}, "interband_ε2": {"0.5 eV": 170, "0.75 eV": 44, "1 eV": 18, "1.25 eV": 9.3, "1.5 eV": 6.6, "2 eV": 6.5, "3 eV": 7.5, "5 eV": 5.0}, "plasmonic_quality_−ε1/ε2_at_633_nm": 2.2, "colour_CIELAB": {"L*": 87, "a*": 7, "b*": 7, "C*": 10}, "sunlight_absorbed_by_an_opaque_piece_percent": 18, "daylight_through_a_10_nm_film_percent": 39, "absorption_of_a_small_sphere_in_water_um2_per_um3": {"400 to 700 nm": 21, "700 to 1350 nm": 1.6}, "mean_interband_ε2_from_800_to_2500_nm": 35}, "structure": {"cell": {"a": 6.845}, "sites": [["Mg", "4a", 0, 0, 0], ["Cu", "16e", 0.6248, 0.6248, 0.6248], ["Zn", "4c", 0.25, 0.25, 0.25]], "relaxed_in": "r²SCAN", "starting_structure": "a calculated one from the Alexandria database"}, "ground_state": {"method": "r²SCAN", "program": "dft", "energy_above_hull_meV_per_atom": 50, "magnetic_order": "none"}, "notes_on_the_results": {"notes": ["With the transitions between bands, the lowest plasmon lies at 11.30 eV, where the mean ε₁ rises through zero and ε₂, with the free electrons' part, is 1.2.", "Up to 8 eV, the mean ε₂ of the transitions between bands has local peaks of 9.4 at 2.6 eV and 6.4 at 4.5 eV. It is already over 1 at 0.3 eV, the lowest energy that is looked at, so no onset is given. A clear window, in which it stays under 1 just above the plasmon, is looked for only where the plasmon lies under 5 eV.", "The absorption of a small sphere of it in water has no strong, clear peak between 0.5 and 5 eV, but rises to 106 μm² per μm³ by 5 eV. The sphere's plasmon needs ε₁ near −3.5 and a small ε₂."]}, "run_times": {"this_property": ["r²SCAN single point with independent-particle optics (6 atoms, 9×9×9 k-mesh, 77 bands, k·p interpolation between the k-points): 30 s on 4 vCPUs (AMD EPYC)."]}}